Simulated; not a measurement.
{"material": "amorphous In₆₂Al₃₈ oxide", "family": "amorphous oxide semiconductors", "design": {"base": "In", "second": "Al", "second_percent": 38, "third": null, "third_percent": 0, "fourth": null, "fourth_percent": 0}, "nominal_atomic_percent": {"Al": 15.2, "In": 24.8, "O": 60.0}, "method": "One cell of this glass, which learned potentials quenched from the melt and DFT then relaxed. One cell's values scatter about the glass's. Springs kept the hot anions from pairing. So fast a quench leaves more disorder than a real glass has, and the composition may really crystallise or unmix. VASP then calculated the cells in r²SCAN+rVV10 at one k-point, without spin. A cell counts as relaxed if no force is over 0.15 eV/Å. A learned potential proposes how the ions follow a strain or a field, and directions in which it slides are pinned. That can leave one cell's modulus a fifth too high. The moduli are Voigt's averages, an upper bound. Neighbours are counted within 1.32 times the cation's usual distance to its three nearest anions, and their means are over the cations. The mean bond length averages each kind of bond's median. The formation energy is from the elements' crystals and molecules, whose runs had their own cutoff and k-meshes, with no correction. The electrons' responses are plain r²SCAN's. The spectrum is of independent electrons on a finer mesh, with the empty bands raised by HSE06's shift. Tauc's line is fitted where α is 30,000 to 200,000 per cm, and no gap is given where it ends well below the cells' lowest transitions. The index is at 633 nm, from ε∞ in a finite field, with that spectrum's dispersion.", "check_against_measurements": {"summary": "Against measurements on dense films and bulk glasses of oxides and oxynitrides, this method's mean error, and its root-mean-square error in a change, were: density 1% low and 5% (45 cases); Young's modulus 18% low and 21% (29 cases); index 1% high and 3% (34 cases); dielectric constant κ 3% low and 37% (76 cases); Tauc gap 13% low and 23% (31 cases, and 1 with no value). Over amorphous materials of all sorts, they were 1% high and 2% for 50 bond lengths, and 1% high and 13% for 53 coordination numbers. No formation energy or thermal conductivity was compared.", "properties": {"density": {"bar": "met", "least_change_taken_as_resolved": "12%"}, "Young's modulus": {"bar": "missed, with an error in a change of 21% (23% among films), against a bar of 11% and 64% for predicting no change", "least_change_taken_as_resolved": "26%"}, "refractive index": {"bar": "missed, with an error in a change of 4.1% among films, against a bar of 3.5% and 19% for predicting no change", "least_change_taken_as_resolved": "7%"}, "dielectric constant κ": {"bar": "missed, with an error in a change of 37% (45% among films), against a bar of 15% and 90% for predicting no change", "least_change_taken_as_resolved": "57%"}, "mean bond length": {"bar": "missed, with an error in a change of 2.7% among films, against a bar of 2% and 22% for predicting no change", "least_change_taken_as_resolved": "4%"}, "mean coordination number": {"bar": "missed, with an error in a change of 13% (15% among films), against a bar of 10% and 69% for predicting no change", "least_change_taken_as_resolved": "17%"}}}, "atoms_in_the_cell": {"Al": 15, "In": 25, "O": 60}, "density_g_per_cm3": 5.573, "youngs_modulus_gpa": 110.157, "mean_coordination": 5.175, "mean_bond_length_angstrom": 2.028, "formation_energy_ev_per_atom": -2.3, "static_dielectric_constant": 13.589, "refractive_index": 1.937, "bulk_modulus_gpa": 112.742, "shear_modulus_gpa": 41.191, "electronic_dielectric_constant": 3.608, "hse06_gap_between_levels_at_gamma_ev": 3.028, "failures": [], "structure_from_the_learned_potential": {"cubic_cell_side_angstrom": 10.829, "positions_angstrom": {"Al": [[5.129, 3.569, 4.505], [6.158, 4.013, 9.732], [0.134, 3.321, 5.817], [6.212, 6.965, 8.957], [9.335, 5.397, 3.303], [3.136, 6.013, 9.471], [5.777, 0.667, 4.722], [6.804, 9.591, 9.324], [3.299, 10.731, 6.406], [1.836, 9.07, 8.862], [5.223, 2.315, 2.023], [2.531, 2.977, 0.396], [6.843, 10.526, 1.105], [0.053, 7.935, 3.137], [9.05, 1.231, 5.163]], "In": [[8.748, 7.544, 6.426], [8.371, 7.728, 0.93], [4.196, 5.325, 1.543], [0.566, 5.253, 0.873], [5.844, 1.935, 7.538], [4.103, 8.739, 0.445], [5.802, 8.603, 6.517], [10.789, 10.36, 0.567], [4.387, 5.623, 6.631], [8.953, 5.186, 9.559], [0.104, 2.332, 9.256], [9.67, 10.238, 7.984], [0.763, 9.524, 5.552], [3.407, 7.579, 3.681], [7.886, 4.541, 6.421], [8.407, 9.747, 3.785], [4.138, 0.826, 9.861], [6.685, 6.539, 4.002], [2.949, 0.18, 2.984], [2.132, 4.251, 3.969], [2.823, 3.04, 7.782], [7.546, 3.837, 1.676], [8.094, 1.454, 10.184], [0.716, 6.152, 7.437], [10.729, 2.073, 2.455]], "O": [[6.899, 6.728, 7.236], [6.941, 5.593, 9.815], [0.701, 5.006, 5.611], [3.741, 1.128, 7.601], [7.47, 0.375, 5.061], [7.264, 9.219, 2.181], [4.0, 6.821, 0.037], [3.59, 3.946, 5.647], [1.231, 0.448, 1.94], [9.445, 5.639, 7.566], [8.615, 5.79, 4.871], [4.763, 2.945, 9.148], [2.705, 4.719, 10.758], [10.091, 0.075, 6.054], [3.804, 1.837, 0.941], [7.065, 8.012, 10.199], [3.996, 3.545, 3.056], [9.832, 6.487, 0.095], [0.285, 9.801, 9.419], [7.926, 6.031, 2.309], [3.646, 9.178, 2.372], [0.809, 2.697, 4.305], [5.413, 8.64, 8.529], [2.325, 0.138, 4.971], [6.754, 1.45, 1.23], [7.91, 9.249, 7.803], [2.222, 9.595, 7.214], [10.085, 1.502, 0.365], [1.337, 3.421, 1.636], [5.483, 10.17, 0.062], [9.447, 3.829, 2.519], [2.916, 9.892, 10.002], [4.246, 7.402, 5.603], [4.747, 5.916, 8.626], [2.5, 5.095, 7.961], [9.826, 8.442, 4.472], [10.739, 6.24, 2.755], [4.946, 0.858, 3.186], [6.002, 4.955, 5.284], [0.85, 2.649, 7.266], [5.571, 3.931, 0.744], [1.515, 8.393, 3.962], [6.396, 3.159, 3.237], [5.126, 6.743, 2.759], [8.123, 10.257, 10.649], [6.967, 3.619, 7.995], [10.123, 8.811, 1.776], [4.908, 10.33, 5.749], [2.132, 2.116, 9.731], [9.281, 1.386, 8.485], [6.39, 0.567, 8.931], [9.437, 0.792, 3.488], [9.207, 2.908, 5.726], [2.508, 5.885, 2.733], [10.824, 4.299, 9.835], [10.688, 8.131, 7.024], [1.898, 7.297, 9.023], [7.882, 3.455, 10.459], [5.574, 2.189, 5.549], [7.208, 8.305, 4.99]]}}, "structure_relaxed_by_dft": {"cubic_cell_side_angstrom": 10.806, "positions_angstrom": {"Al": [[5.136, 3.563, 4.483], [6.029, 4.13, 9.628], [0.143, 3.32, 5.804], [6.185, 6.945, 9.011], [9.321, 5.379, 3.265], [3.14, 5.979, 9.474], [5.784, 0.651, 4.716], [6.729, 9.581, 9.334], [3.284, 10.699, 6.387], [1.83, 9.043, 8.86], [5.221, 2.32, 2.006], [2.512, 2.974, 0.407], [6.817, 10.513, 1.112], [0.078, 7.898, 3.134], [9.049, 1.202, 5.17]], "In": [[8.726, 7.483, 6.409], [8.376, 7.728, 0.9], [4.193, 5.337, 1.557], [0.561, 5.246, 0.831], [5.823, 1.926, 7.513], [4.105, 8.722, 0.457], [5.816, 8.601, 6.541], [0.009, 10.342, 0.566], [4.501, 5.601, 6.666], [8.944, 5.143, 9.51], [0.103, 2.29, 9.222], [9.604, 10.175, 7.987], [0.763, 9.478, 5.561], [3.432, 7.594, 3.709], [7.879, 4.492, 6.36], [8.407, 9.714, 3.785], [4.088, 0.837, 9.838], [6.686, 6.547, 3.971], [2.957, 0.237, 2.963], [2.141, 4.268, 3.983], [2.831, 3.054, 7.74], [7.503, 3.899, 1.587], [8.06, 1.46, 10.157], [0.724, 6.127, 7.444], [10.686, 2.084, 2.442]], "O": [[6.812, 6.694, 7.253], [6.987, 5.624, 9.877], [0.714, 5.004, 5.615], [3.724, 1.121, 7.567], [7.468, 0.356, 5.078], [7.251, 9.209, 2.186], [4.036, 6.808, 0.018], [3.627, 3.941, 5.667], [1.232, 0.481, 1.936], [9.411, 5.611, 7.516], [8.613, 5.764, 4.838], [4.722, 2.914, 9.118], [2.681, 4.721, 10.748], [10.071, 0.044, 6.063], [3.782, 1.833, 0.962], [6.976, 8.027, 10.243], [3.977, 3.523, 3.064], [9.829, 6.489, 0.042], [0.272, 9.771, 9.395], [7.93, 6.049, 2.278], [3.582, 9.178, 2.364], [0.811, 2.706, 4.29], [5.332, 8.575, 8.553], [2.318, 0.124, 4.95], [6.731, 1.461, 1.213], [7.827, 9.196, 7.806], [2.222, 9.56, 7.212], [10.061, 1.491, 0.342], [1.313, 3.431, 1.63], [5.453, 10.18, 0.058], [9.401, 3.821, 2.466], [2.872, 9.88, 10.026], [4.268, 7.374, 5.632], [4.822, 5.689, 8.734], [2.538, 5.121, 7.936], [9.814, 8.393, 4.463], [10.739, 6.206, 2.725], [4.972, 0.856, 3.176], [6.018, 4.952, 5.236], [0.855, 2.65, 7.252], [5.517, 3.954, 0.696], [1.522, 8.324, 4.009], [6.389, 3.21, 3.182], [5.131, 6.787, 2.733], [8.085, 10.235, 10.618], [6.861, 3.682, 7.926], [10.138, 8.785, 1.769], [4.899, 10.302, 5.737], [2.128, 2.11, 9.715], [9.235, 1.367, 8.442], [6.357, 0.549, 8.887], [9.434, 0.776, 3.491], [9.198, 2.887, 5.71], [2.537, 5.898, 2.758], [0.018, 4.283, 9.76], [10.647, 8.101, 7.045], [1.913, 7.275, 9.039], [7.836, 3.452, 10.37], [5.601, 2.188, 5.517], [7.212, 8.282, 5.001]]}}, "run_times": ["melt and quench on the learned potential PET-MAD-S 1.6 (with VASP's single points, to correct its pressure), 5 runs (100 atoms): 3,050 to 4,756 s each on 16 vCPUs (AMD EPYC, Intel Xeon).", "r²SCAN+rVV10 relaxation in VASP, 6 runs (100 atoms): 557 to 2,786 s each on 16 vCPUs (AMD EPYC, Intel Xeon).", "r²SCAN response to a field in VASP, 4 runs (100 atoms): 1,292 to 2,407 s each on 16 vCPUs (AMD EPYC).", "r²SCAN+rVV10 force constants in VASP, 4 runs (100 atoms): 654 to 868 s each on 16 vCPUs (AMD EPYC, Intel Xeon).", "r²SCAN+rVV10 elastic constants in VASP, 6 runs (100 atoms): 997 to 1,945 s each on 16 vCPUs (AMD EPYC, Intel Xeon).", "HSE06 levels in VASP, 4 runs (100 atoms): 154 to 231 s each on 16 vCPUs (AMD EPYC).", "r²SCAN optical spectrum in VASP, 4 runs (100 atoms): 939 to 1,636 s each on 16 vCPUs (AMD EPYC).", "melt and quench on the learned potential PET-MAD-S 1.6 (100 atoms): 2,505 s on 16 vCPUs (AMD EPYC)."]}